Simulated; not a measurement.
{"formula": "MoO3", "space_group": "Pnma", "property": "the band gap in LAK, TASK, mTASK or HLE17, semilocal stand-ins for a hybrid", "method": {"name": "a meta-GGA made for gaps, starting from the crystal as relaxed in r²SCAN+rVV10", "program": "VASP 6.6.1", "settings": {"functional": "mTASK"}, "run_in": "mTASK", "in_general": "Each meta-GGA is self-consistent on the ground state's structure and magnetic order, without spin–orbit coupling. In our tests against measured gaps, mean errors for s–p semiconductors and wide-gap insulators were: TASK +0.1 and −0.5 eV, mTASK +0.4 and +0.5, LAK −0.2 and −2.4, HLE17 −0.3 and −1.7, and r²SCAN −0.6 and −2.5. All were low for oxides with empty d shells, and TASK averaged −0.7 in oxides and fluorides. VASP gives the levels, and our own scripts find the band edges. Any check in GPAW calls Libxc through a wrapper of our own for LAK and HLE17, and makes some of its PAW files afresh."}, "structure": {"cell": {"a": 13.766, "b": 3.677, "c": 3.907}, "sites": [["Mo", "4c", 0.105, 0.25, 0.0779], ["O", "4c", 0.0889, 0.25, 0.5205], ["O", "4c", 0.2256, 0.25, 0.0345], ["O", "4c", 0.4338, 0.25, 0.4999]], "relaxed_in": "r²SCAN+rVV10", "starting_structure": "a measured one from the Crystallography Open Database"}, "values": {"band_gap_in_mTASK_in_eV": 2.8, "excess_of_the_least_direct_gap_over_the_band_gap_in_mTASK_in_eV": 0.86}, "notes_on_the_results": {"notes": ["Band gap in mTASK, by VASP, on the structure that r²SCAN+rVV10 gave: 2.80 eV, indirect, from the zone-boundary point k = (0, 0.5, 0.5) to Γ. The least direct gap is 3.66 eV, at Γ. Here k is in the reciprocal axes of the conventional cell.", "Band gap in r²SCAN+rVV10 itself, by our DFT code in the ground state: 2.32 eV, indirect, from the zone-boundary point k = (0, 0.5, 0.5) to Γ."]}, "run_times": {"this_calculation": ["VASP, mTASK ground state and band-edge search (16 atoms, 50 k-points): 3.4 min on 16 vCPUs (Intel Xeon)."]}}